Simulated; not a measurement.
{"property": "how strain changes a point defect's energies", "host": "B20 CoSi", "formula": "CoSi", "defect": "Ge on a site of Si", "symbol": "Ge_Si", "method": "Plane-wave PAW DFT, in a supercell of 128 sites with 4×4×4 k-points, Methfessel–Paxton smearing of 0.2 eV and the defect's own symmetry, at 0 K and without vibrations, dispersion or spin–orbit coupling. It started on that site and was rattled and relaxed, and no other site was searched. PBEsol relaxed the atoms to 0.005 eV/Å without strain, and to 0.01 at each strain of the series. r²SCAN and RPBE each moved the atoms again, without strain. Each method has its own lattice and elastic constants, and its cutoff's middle is 390 eV in PBEsol, 570 eV in r²SCAN and 390 eV in RPBE. Each relaxed cell was searched for lower electronic states of that symmetry. A strained one starts from the unstrained structure and magnetic order, so another form may come lower under strain. Dipoles come from the stress less the perfect supercell's, averaged over the defect's own symmetry.", "known_error": "On about 4×4×4 k-points the main method (PBEsol, or RPBE in Fe, Co and Ni) missed 63 measured volumes of solutes and vacancies in elemental metals by just over 25% of their mean size on average, with every clear sign right, which narrowly fails a mark that was set beforehand. It was worst in iron and for both vacancies that were checked, whose contractions came out about twice the measured ones. No compound was checked. The series' departures from straight lines depend on the k-mesh, and are unsure.", "definitions": "Strain and stress are positive in tension. The conventional cell's a lies along x and its b in the plane of x and y, and tensors are listed as xx, yy, zz, yz, xz and xy. The elastic dipole is minus the formation energy's slope in the strain, with the atoms' chemical potentials fixed. The relaxation volume is that energy's slope in the pressure, where 1 Å³ is 6.24 meV/GPa. It's the crystal's change of volume at a fixed number of sites. An atom's listed neighbours are only its nearest, and may leave out bonds that are over about a tenth longer. Under biaxial strain the crystal is a film on the named plane with a free face, and under uniaxial stress a bar along the named direction with free sides, both by linear elasticity.", "notes": ["In PBEsol the program doubted the state or energy of the defect (carriers_across_gap).", "In r²SCAN the program doubted the state or energy of the defect (carriers_across_gap).", "In RPBE the program doubted the state or energy of the defect (carriers_across_gap)."], "host_crystal": {"space_group": "P2_13", "a_b_c_Å": {"PBEsol": [4.385, 4.385, 4.385], "r²SCAN": [4.382, 4.382, 4.382], "RPBE": [4.458, 4.458, 4.458]}, "volume_per_atom_Å3": {"PBEsol": 10.54, "r²SCAN": 10.52, "RPBE": 11.08}, "bulk_modulus_GPa": {"PBEsol": 241, "r²SCAN": 246, "RPBE": 208}, "elastic_constants_in_PBEsol_GPa": {"C11": 406, "C12": 159, "C44": 131}}, "structure_in_PBEsol": {"point_group_within_0.04_Å": "3", "in_words": "One Ge has 7 Co at 2.33 to 2.44 Å, and lies on a site of Si, which in the perfect crystal has 7 neighbours at a mean 2.35 Å.", "nearest_atoms_Å": ["Ge 0.00 0.00 0.00", "Co 1.35 1.35 1.35", "Co -2.17 0.05 -0.88", "Co 0.05 -0.88 -2.17", "Co -0.88 -2.17 0.05", "Co -0.87 2.27 0.05", "Co 0.05 -0.87 2.27", "Co 2.27 0.05 -0.87"]}, "Bader_charges_and_volumes_in_PBEsol": "Ge +0.20 e and 11.6 Å³; the perfect host's Co -0.54 e and 11.1 Å³; the perfect host's Si +0.54 e and 10.0 Å³", "elastic_dipole_eV": {"PBEsol": [4.0, 4.0, 4.0, 0.3, 0.3, 0.3], "r²SCAN": [4.3, 4.3, 4.3, 0.3, 0.3, 0.3], "RPBE": [4.1, 4.1, 4.1, 0.4, 0.4, 0.4]}, "relaxation_volume_Å3": {"PBEsol": 2.7, "r²SCAN": 2.8, "RPBE": 3.2}, "slopes_of_the_formation_energy": {"meV_per_%_of_biaxial_strain": {"(0 0 1)": {"PBEsol": -49, "r²SCAN": -53, "RPBE": -50}}, "meV_per_%_of_strain_under_uniaxial_stress": {"[1 0 0]": {"PBEsol": -17, "r²SCAN": -19, "RPBE": -18}}}, "agreement_of_the_methods": "Each of the defect's volumes and slopes has 3 methods. Of the 3 that aren't close to zero, they agree on every sign, and their range is a median 8% of the largest size.", "series_in_PBEsol": {"hydrostatic_pressure": {"volume_change_%": [-1.5, 0.0, 1.5], "pressure_GPa": [3.76, 0.0, -3.48], "defect": {"change_in_formation_energy_meV": [62, 0, -60], "mean_distance_from_Ge_to_its_7_nearest_Co_Å": [2.37, 2.382, 2.394]}}, "biaxial_strain_on_(0 0 1)": {"strain_%": [-2.0, -1.0, 0.0, 1.0, 2.0], "stress_GPa": [-9.63, -4.6, 0.0, 4.21, 8.05], "volume_change_per_unit_strain": 1.22, "defect": {"change_in_formation_energy_meV": [104, 50, 0, -48, -93], "mean_distance_from_Ge_to_its_7_nearest_Co_Å": [2.362, 2.372, 2.382, 2.392, 2.403]}}, "uniaxial_stress_along_[1 0 0]": {"strain_%": [-1.0, 0.0, 1.0], "stress_GPa": [-3.31, 0.0, 3.02], "volume_change_per_unit_strain": 0.44, "defect": {"change_in_formation_energy_meV": [18, 0, -17], "mean_distance_from_Ge_to_its_7_nearest_Co_Å": [2.378, 2.382, 2.386]}}}, "run_times": ["PBEsol relaxation, in the DFT code (128 atoms): 25 s on 32 vCPUs (AMD EPYC).", "PBEsol relaxation and search for lower states of the perfect supercell, in the DFT code (128 atoms): 75 s on 32 vCPUs (AMD EPYC).", "PBEsol relaxation and search for lower states, in the DFT code (128 atoms): 139 s on 32 vCPUs (AMD EPYC).", "PBEsol relaxations and searches for lower states under strain of the perfect supercell, in the DFT code, 3 runs (128 atoms): 165 to 366 s each on 32 vCPUs (AMD EPYC).", "PBEsol relaxations and searches for lower states under strain, in the DFT code, 3 runs (128 atoms): 296 to 1,104 s each on 32 vCPUs (AMD EPYC).", "r²SCAN relaxation and search for lower states of the perfect supercell, in the DFT code (128 atoms): 139 s on 32 vCPUs (AMD EPYC).", "r²SCAN relaxation and search for lower states, in the DFT code (128 atoms): 428 s on 32 vCPUs (AMD EPYC).", "RPBE relaxation and search for lower states of the perfect supercell, in the DFT code (128 atoms): 73 s on 32 vCPUs (AMD EPYC).", "RPBE relaxation and search for lower states, in the DFT code (128 atoms): 174 s on 32 vCPUs (AMD EPYC)."]}